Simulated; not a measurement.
{"formula": "FeRh8", "space_group": "I4/mmm", "property": "magnetic moments under pressure", "method": {"name": "r²SCAN, from cells of slightly less and more volume with the shape and atoms relaxed, at 0 K", "program": "dft", "known_error": "In our tests of r²SCAN on three strongly magnetic metals, the net moment's fall with pressure was within 12% of the measured one in two of them, but three times too small in YFe₂, and in 29 crystals whose d ln m/d ln V was 1 or more, another meta-GGA found no magnetic order in half, and typically differed by a factor of two in the rest."}, "notes": ["The remaining notes are on the crystal's structure and ground state.", "r²SCAN puts the magnetic metals Cr, Fe and Co too low in energy beside many of their compounds, so one that has been made can seem unstable, most of all where that element is among its competing phases.", "r²SCAN can give a metal moments that are too large, or that the real one lacks, and can choose the wrong order."], "structure": {"cell": {"a": 8.039, "c": 3.788}, "sites": [["Fe", "2a", 0, 0, 0], ["Rh", "8h", 0.3347, 0.3347, 0], ["Rh", "8i", 0.3323, 0, 0]], "relaxed_in": "r²SCAN", "starting_structure": "a calculated one from the Alexandria database"}, "values": {"log_moment_slope_with_log_volume": 1.27, "hydrostatic_bulk_modulus_GPa": 261}, "ground_state": {"method": "r²SCAN", "program": "dft", "energy_above_hull_meV_per_atom": 35, "magnetic_order": "ferromagnetic"}, "notes_on_the_results": {"notes": ["With 2% less and more volume (steps of 0.02 in ln V), and the shape and atoms relaxed, in the same magnetic order, the pressure changes by +5.48 and −4.96 GPa, which is a bulk modulus of 261 GPa. Each 1% of volume changes a by 0.34% and c by 0.33%.", "The integral of the spin density's size, which is 0.54 μB per atom, changes by −2.49% when squeezed and by +2.59% when stretched, so d ln m/d ln V is 1.27. The net moment changes by +0.011 and −0.022 μB per formula unit."]}, "run_times": {"this_property": ["r²SCAN relaxation in a fixed cell, 5 runs (9 atoms, 648 k-points, spin-polarised): from 12 s (1 step) to 19 s (3 steps) on 16 vCPUs (AMD EPYC), summing to 81 s."]}}